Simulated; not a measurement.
{"formula": "Ba2MgP2", "space_group": "Cmc2_1", "property": "spin–orbit splittings at the band edges", "method": {"name": "r²SCAN with spin–orbit coupling", "program": "dft", "known_error": "In our tests on 11 semiconductors with no atom heavier than tellurium, r²SCAN's split-off energies were typically 5% under the measured ones (in Carrier and Wei, arXiv:cond-mat/0403409), while its gaps are usually too narrow, and its spin splittings have had only one test against measurement (Sakano et al., arXiv:1205.3005)."}, "notes": ["The bands, and so the gap, were made self-consistent with spin–orbit coupling, with no atom moved.", "Coordinates of k are in the reciprocal axes of the conventional cell.", "The remaining notes are on the crystal's structure and ground state.", "The gap in r²SCAN+rVV10 is typically 20 to 30% too narrow, by our tests."], "values": {"r²SCAN_gap_without_the_coupling_eV": 1.23, "r²SCAN_gap_with_the_coupling_eV": 1.23, "valence_top_at": "Γ", "conduction_bottom_at": "zone-boundary point k = (0, 1, 0)", "valence_spin_splitting_meV": 0, "valence_spin_splitting_coefficient_α_eV_Å": 0.15, "conduction_spin_splitting_meV": 0, "conduction_spin_splitting_coefficient_α_eV_Å": "under 0.05"}, "structure": {"cell": {"a": 4.468, "b": 16.898, "c": 8.002}, "sites": [["Ba", "4a", 0, 0.0445, 0], ["Ba", "4a", 0, 0.2033, 0.3273], ["Mg", "4a", 0, 0.4074, 0.1397], ["P", "4a", 0, 0.1674, 0.7097], ["P", "4a", 0, 0.4458, 0.8061]], "relaxed_in": "r²SCAN+rVV10", "starting_structure": "a calculated one, made by putting other elements into a structure from the Materials Project or the Crystallography Open Database and relaxing it with the learned potential PET-OMat"}, "ground_state": {"method": "r²SCAN+rVV10", "program": "dft", "energy_above_hull_meV_per_atom": 0, "magnetic_order": "none"}, "notes_on_the_results": {"notes": ["Without the coupling, the valence edge at Γ has three levels within 254 meV. With it, the second pair of levels there lies 180 meV lower than the first, and the third 264 meV lower. The closest fit to one threefold level has a split-off energy of 43 meV. That doesn't count as a value, since unrelated levels can fit so small an energy by chance.", "Without the coupling, the conduction edge isn't a threefold level that lies clear of the other bands, so it gets no split-off energy.", "Spins at the valence edge: the band's two branches lie within 1 meV of each other. Near Γ they part by 2αk, with a linear coefficient α of 0.15 eV Å along [1 0 0] and next to nothing across it. The spins keep mostly to one axis, along [0 1 0]. Their component along it makes up 100% of their squared length, with each direction of k weighted by its splitting squared. Rashba's pattern makes up 50% of the spins' squared length, with the same weights.", "Spins at the conduction edge: the band's two branches lie within 1 meV of each other. Near the zone-boundary point k = (0, 1, 0) they have no splitting that is linear in k, or one with a coefficient under 0.05 eV Å. The fit gives about 0.026, which is too small to be resolved here."]}, "run_times": {"this_property": ["r²SCAN single point, 2 runs (10 atoms): 14 s (45 k-points) and 32 s (160 k-points) on 4 vCPUs (AMD EPYC).", "r²SCAN single point with band energies, 2 runs (10 atoms, 45 k-points): 19 s (bands at 17 k-points) and 26 s (bands at 62 k-points) on 4 vCPUs (AMD EPYC).", "r²SCAN+SOC single point with band energies (10 atoms, 45 k-points, with a search for the band edges over many further k-points): 43 s on 16 vCPUs (AMD EPYC).", "Together these used 18 vCPU-minutes."]}}